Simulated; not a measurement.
{"formula": "Sc2Rh5Ge", "space_group": "Pbam", "property": "electric field gradients and quadrupole couplings", "method": {"name": "r²SCAN", "program": "dft", "known_error": "In our tests on 74 crystals, 83 quadrupole couplings of various elements lay typically 10% from the measured ones, and within 25% four times in five, though small ones can be far off."}, "notes": ["The gradients are for atoms at rest. Vzz is the tensor's principal value of largest size. A coupling is the size of eQVzz/h, for the isotope's tabulated quadrupole moment Q (Stone, IAEA, INDC(NDS)-0833, 2021). A site's number counts its element's sites in the structure's order."], "caution": "Some of these results are doubtful; see the notes after them.", "values": {"sites": {"Sc": {"Vzz_1e21_V_per_m2": -0.59, "asymmetry": 0.49, "Vzz_axis": "at 49° to its shortest bond (to Rh)", "isotope": "45Sc", "quadrupole_coupling_size_MHz": 3.12, "highest_NQR_line_MHz": 0.652}, "Rh1": {"Vzz_1e21_V_per_m2": -4.64, "asymmetry": 0.52}, "Rh2": {"Vzz_1e21_V_per_m2": -4.65, "asymmetry": 0.14}, "Rh3": {"Vzz_1e21_V_per_m2": -6.5, "asymmetry": 0.37}, "Ge": {"Vzz_1e21_V_per_m2": -5.65, "asymmetry": 0.84, "isotope": "73Ge", "quadrupole_coupling_size_MHz": 26.8, "highest_NQR_line_MHz": 4.2}}}, "structure": {"cell": {"a": 5.448, "b": 10.718, "c": 4.05}, "sites": [["Sc", "4g", 0.1762, 0.1399, 0], ["Rh", "2b", 0, 0, 0.5], ["Rh", "4g", 0.1818, 0.3931, 0], ["Rh", "4h", 0.0727, 0.745, 0.5], ["Ge", "2d", 0, 0.5, 0.5]], "relaxed_in": "r²SCAN", "starting_structure": "a calculated one from the Alexandria database"}, "ground_state": {"method": "r²SCAN", "program": "dft", "energy_above_hull_meV_per_atom": 0, "magnetic_order": "none"}, "notes_on_the_results": {"notes": ["At Rh1, Rh2, Rh3 and Ge, a coarser mesh of k-points may change the gradient by up to a quarter, or by 0.04 × 10²¹ V/m² where it is small.", "Where the asymmetry is near 1, Vzz's sign and axis say little."]}, "run_times": {"this_property": ["r²SCAN single point with electric field gradients, 2 runs (16 atoms): 18 s (378 k-points) and 33 s (800 k-points) on 16 vCPUs (Intel Xeon)."]}}